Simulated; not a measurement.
{"formula": "Zr3PdAl3Ge2", "space_group": "P-62m", "property": "electric field gradients and quadrupole couplings", "method": {"name": "r²SCAN", "program": "our DFT code", "known_error": "In our tests on 74 crystals, none a known magnet or with a U, 83 quadrupole couplings lay typically 10% from the measured ones, but small ones can be far off, and in four salts with nearly degenerate d orbitals Fe's Mössbauer splittings were mostly 1.6 to 3 times too large."}, "notes": ["The gradients are for atoms at rest. Vzz is the tensor's principal value of largest size. A coupling is the size of eQVzz/h, for the isotope's tabulated quadrupole moment Q (Stone, IAEA, INDC(NDS)-0833, 2021).", "The gradient at Pd is what is left of large parts that cancel. In our repeats of gradients over 0.3 × 10²¹ V/m² that passed our other checks, our DFT code's and VASP's sizes differed by over a quarter at 3 of 36 sites of Pd and 12 of 55 of Pt.", "The gradients are those of the magnetic state, whose order, uneven filling of the orbitals or slight distortion can give a site a gradient or an asymmetry that the structure's symmetry forbids. Where it makes a site's atoms differ, the largest is given. An NQR line leaves out the hyperfine field of that order, which would split it."], "caution": "Some of these results are doubtful; see the notes after them.", "values": {"sites": {"Zr": {"Vzz_1e21_V_per_m2": -0.24, "asymmetry": 0.07, "isotope": "91Zr", "quadrupole_coupling_size_MHz": 1.0, "highest_NQR_line_MHz": 0.301}, "Pd": {"Vzz_1e21_V_per_m2": -2.1, "asymmetry": 0.0, "isotope": "105Pd", "quadrupole_coupling_size_MHz": 33.4, "highest_NQR_line_MHz": 10.0}, "Al": {"Vzz_1e21_V_per_m2": -1.58, "asymmetry": 0.03, "Vzz_axis": "along c", "isotope": "27Al", "quadrupole_coupling_size_MHz": 5.59, "highest_NQR_line_MHz": 1.68}, "Ge": {"Vzz_1e21_V_per_m2": -6.46, "asymmetry": 0.0, "isotope": "73Ge", "quadrupole_coupling_size_MHz": 30.6, "highest_NQR_line_MHz": 5.1}}}, "structure": {"cell": {"a": 6.81, "c": 3.914}, "sites": [["Zr", "3f", 0.4129, 0, 0], ["Pd", "1a", 0, 0, 0], ["Al", "3g", 0.7581, 0, 0.5], ["Ge", "2d", "1/3", "2/3", 0.5]], "relaxed_in": "r²SCAN", "starting_structure": "a calculated one from the Alexandria database"}, "ground_state": {"method": "r²SCAN", "program": "our DFT code", "energy_above_hull_meV_per_atom": 70, "magnetic_order": "ferromagnetic"}, "notes_on_the_results": {"notes": ["By Löwdin's projections, Al's p orbital along the axis of Vzz holds 0.89 electrons, and the two across it 0.72 each on average. These counts move charge from anions to cations, so they compare only between sites with like neighbours, and to about 0.03 electron. In our tests an imbalance of under 0.2 electron followed the gradient poorly.", "At Zr, Pd and Ge, a coarser mesh of k-points may change the gradient by up to a quarter, or by 0.04 × 10²¹ V/m² where it is small.", "The remaining notes are on the crystal's structure and ground state.", "DFT often gives a metal weak moments that the real one lacks, so this one's may not be real."]}, "run_times": {"this_property": ["Our DFT code, r²SCAN single point with electric field gradients, 2 runs (9 atoms, spin-polarised): 42 s (1,600 k-points) and 66 s (3,024 k-points) on 16 vCPUs (AMD EPYC).", "Our DFT code, r²SCAN single point (9 atoms, 832 k-points, spin-polarised): 95 s on 4 vCPUs (AMD EPYC).", "Together these used 35 vCPU-minutes."]}}